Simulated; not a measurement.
{"formula": "K2MnVF6", "space_group": "Fm-3m", "property": "Bader charges", "method": {"name": "r²SCAN+U (U = 1.7 eV on Mn and 1 eV on V), with Bader's analysis of the density", "program": "our DFT code", "known_error": "In our tests on over 100 crystals, our DFT code's and VASP's mean charges of an element differed by 0.01 e in the median, and by about 0.3 e at most, in perchlorates, where our DFT code's match a calculation with all the electrons."}, "notes": ["A Bader charge is not an oxidation state: in a salt it's usually smaller, and in an alloy it also counts how the atoms share the space.", "Our own script averages the atoms' charges, and gives any maximum of the density on a bond between two like atoms of a non-metal or metalloid to those atoms.", "The remaining notes are on the crystal's structure and ground state.", "In our tests on five chlorides and bromides, the gap in r²SCAN with a U was up to 1.5 eV too narrow. We have tested no fluoride, whose gap may be several eV too narrow.", "r²SCAN+U can choose the wrong magnetic order, or give one to a crystal that really has none."], "values": {"mean_charges_e": {"K": 0.9, "Mn": 1.64, "V": 1.61, "F": -0.84}, "mean_basin_volumes_Å3": {"K": 18.8, "Mn": 9.5, "V": 9.9, "F": 14.5}}, "structure": {"cell": {"a": 8.321}, "sites": [["K", "8c", 0.25, 0.25, 0.25], ["Mn", "4a", 0, 0, 0], ["V", "4b", 0.5, 0.5, 0.5], ["F", "24e", 0.2516, 0, 0]], "relaxed_in": "r²SCAN+U (U = 1.7 eV on Mn and 1 eV on V)", "starting_structure": "a calculated one from the Alexandria database"}, "ground_state": {"method": "r²SCAN+U", "program": "our DFT code", "energy_above_hull_meV_per_atom": 3, "magnetic_order": "ferrimagnetic"}, "run_times": {"this_property": ["Our DFT code, r²SCAN+U single point with Bader charges (10 atoms, 432 k-points, spin-polarised): 23 s on 4 vCPUs (Intel Xeon)."]}}